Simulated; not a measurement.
{"formula": "PdAu2Sn6", "space_group": "C2/m", "property": "plasma frequency and Fermi velocity", "method": {"name": "r²SCAN", "program": "The DFT code and BoltzTraP2 26.3.1", "known_error": "In our tests on 28 metals, its plasma frequencies missed the measured ones by 13% in the median and were mostly too high, most of all in the magnets Fe and FeSn, at 1.7 and 2.6 times the measured."}, "notes": ["BoltzTraP2 interpolated the bands from 1840 irreducible k-points. The sums over the Fermi surface are at 300 K, without spin–orbit coupling. The plasma frequency is Drude's, unscreened. All electrons are taken to have one mean free path λ, which isn't calculated. Correlations that make electrons heavier are left out.", "The remaining notes are on the crystal's structure and ground state.", "r²SCAN puts grey tin, the reference for Sn, about 0.1 eV per atom too far below white tin, the metal (against the real difference in Mehl et al., arXiv:2010.07168). So a metal's formation energy can be about 0.1 eV too high for each Sn atom, as our fit to measured intermetallics also finds, with a wide scatter. That changes its energy above the hull only where elemental Sn is a competing phase."], "structure": {"cell": {"a": 13.288, "b": 4.896, "c": 9.402, "beta": 129.89}, "sites": [["Pd", "2a", 0, 0, 0], ["Au", "4i", 0.1521, 0, 0.5794], ["Sn", "4i", 0.0718, 0, 0.7864], ["Sn", "4i", 0.2327, 0, 0.3604], ["Sn", "4i", 0.3736, 0, 0.9785]], "relaxed_in": "r²SCAN", "starting_structure": "a calculated one from the Alexandria database"}, "values": {"plasma_frequency_eV": 3.99, "rms_fermi_velocity_1e5_m_per_s": 6.84, "resistivity_times_mean_free_path_1e-16_ohm_m2": 22.5, "lowest_plasma_frequency_eV": 3.85, "highest_plasma_frequency_eV": 4.18, "resistivity_times_mean_free_path_along_best_axis_1e-16_ohm_m2": 20.7, "resistivity_times_mean_free_path_along_worst_axis_1e-16_ohm_m2": 23.6}, "ground_state": {"method": "r²SCAN", "program": "dft", "energy_above_hull_meV_per_atom": 104, "magnetic_order": "none"}, "notes_on_the_results": {"notes": ["The plasma frequency is 4.18 eV at 10° from a, 3.92 at 10° from the normal to the ab plane and 3.85 along b, with a root mean square of 3.99. On their own k-mesh, these sums have 0.34 states per eV and atom at the Fermi level.", "The resistivity times λ is 20.7 × 10⁻¹⁶ Ω m² at 12° from a, 23.2 along b and 23.6 at 12° from the normal to the ab plane, with a harmonic mean of 22.5."]}, "run_times": {"this_property": ["r²SCAN single point with band energies, 8 runs (9 atoms, 225 k-points): from 9 s (bands at 104 k-points) to 57 s (bands at 920 k-points) on 16 vCPUs, summing to 3.8 min.", "BoltzTraP2, band interpolation and Boltzmann transport, 4 runs (9 atoms): from 8 s (5 bands, 104 irreducible k-points) to 31 s (6 bands, 1,840 irreducible k-points) on 4 vCPUs (AMD EPYC), summing to 61 s.", "Together these used 65 vCPU-minutes."]}}